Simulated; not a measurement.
{"property": "XPS core-level shifts at a defect", "host": "wurtzite AlN", "formula": "AlN", "space_group": "P6_3mc", "defect": "Ge on a site of Al next to Y on a site of Al", "symbol": "Ge_Al–Y_Al(+1)", "charge": 1, "series": ["Core-level shifts of Ge in wurtzite AlN", "Core-level shifts of Y in wurtzite AlN", "Core-level shifts of the host's atoms around a guest on a site of Al next to Y on a site of Al in wurtzite AlN"], "method": "Every value is calculated by DFT, and not measured, in the plane-wave PAW program VASP 6.6.1. The cell has 160 sites, on a lattice from r²SCAN in our DFT code, with one mean-value k-point, a cutoff of 410 eV, a finer grid for the density than usual and the PAW files Al_GW, Ge_d_GW, N and Y_sv. The start is the lowest state of this charge in an earlier search of many sites, shapes and spins, in r²SCAN and HSE06. Its relaxation is in the meta-GGA r²SCAN, as a closed shell. That state's bonds, charges and core levels are used to choose at most three atoms, within 5.5 Å of the defect. On that structure, r²SCAN, the screened hybrid HSE06 and the GGA PBEsol give each one's binding energy as the difference of two total energies (ΔSCF), without and with a whole core hole. Its electron leaves the cell, the valence electrons relax, and the atoms and the other core electrons are held. The hole has no spin, and there is no spin–orbit coupling. Such an energy holds a constant of the PAW file, so only its shift is given, from a reference in the same supercell. Our own code aligns each cell with the perfect one by its far atoms' core levels, and takes out the potential of a charged defect's images, as Kumagai and Oba's point charges (Phys. Rev. B 89, 195205) in the crystal's calculated static permittivity. Bader charges are from critic2, with the smooth valence density summed in the whole density's basins, so they can differ from all-electron ones. The warm-ups start from neutral atoms' density, which in a charged cell draws a harmless warning from VASP's mixer (BRMIX).", "definitions": "A positive shift is to a higher binding energy. It's that between two peaks of one sample, with one Fermi level, in the limit of few defects. A defect that moves the Fermi level also moves all the peaks together, which isn't counted. A charged defect's own potential is counted, with no screening by free carriers or by a nearby defect of the other sign. The initial-state part is from the Kohn–Sham core level in the ground state, and the screening part is the rest, which is negative where the electrons screen the hole better than at the reference. The final state is the one that an SCF with a closed shell reached, and there are no satellites, widths or intensities. Few atoms lie beside a dilute defect, so a shift doesn't show that its peak could be seen. A small v is a vacancy.", "lab_check": "This method missed its lab check, whose mark was a mean miss of 25%. On 36 shifts of a host's atom with one or two known bonds changed, r²SCAN's mean miss was 0.63 eV, or 56% of the measured shifts' mean size (59% in HSE06 and 52% in PBEsol). Of the 34 that were measured at 0.3 eV or more, it gave 33 the right sign and 1 almost no shift, but it gave the smaller shift of Si–H in silicon the wrong sign. All are lines of O, C, Si, Ge or As, so no metal's line was checked, and none was measured at a lone defect in a bulk crystal. They are of the same bond at a surface, at an interface or in a film, where its strain, screening and charge differ. Our shift was too large in 13 of the 14 where our defect was charged (mostly O–H), and too small in 15 of the 22 where it was neutral. On 6 shifts between two forms of a guest, mostly in heavily doped or implanted samples, r²SCAN's mean miss was 2.55 eV (89%), with every sign right. Most of that miss is from two shifts in SiO₂ between forms of opposite charge, which it made about 2.5 times too large.", "known_error": "In our tests in r²SCAN, a cell about twice as large moved 35 shifts at 16 charged defects by a mean 0.02 eV (1.5% of their mean size) and at most 0.08, and 12 shifts at 6 neutral ones by a mean 0.04 eV (6%) and at most 0.15, at a deep defect in silicon. A cutoff of 600 eV with harder PAW files for the light elements moved 20 shifts by a mean 0.01 eV (0.7%). Like atoms' core levels in the perfect cells differ by up to 0.04 eV, and mostly by under 0.01, so a shift of under 0.1 eV means little. Searching 61 defects again, with three times the random moves, found a lower state at 7 of their 183 stable charges (4%).", "lines": [{"line": "Ge 2p", "atom": "Ge1", "which": "the defect's own Ge", "neighbours_in_r²SCAN": "4 N at 1.84 to 1.89 Å", "Bader_charge_in_r²SCAN_e": 2.03, "against": "the line of Ge_Al(+1) in the same crystal", "shift_eV": {"r²SCAN": -0.1, "HSE06": -0.09, "PBEsol": -0.09}, "agreement_between_methods": "The three methods agree that it's within 0.1 eV of zero. They span 0.01 eV.", "parts_in_r²SCAN_eV": {"initial_state": -0.07, "screening": -0.03}, "alignment_and_images_included_in_r²SCAN_eV": 0.02, "reference_sites_in_r²SCAN": [{"neighbours": "4 N at 1.87 to 1.88 Å", "Bader_charge_e": 2.03}]}, {"line": "Y 3d", "atom": "Y2", "which": "the defect's own Y", "neighbours_in_r²SCAN": "5 N at 2.14 to 2.90 Å", "Bader_charge_in_r²SCAN_e": 1.97, "against": "the line of Y_Al(0) in the same crystal", "shift_eV": {"r²SCAN": 0.57, "HSE06": 0.58, "PBEsol": 0.56}, "agreement_between_methods": "The three methods agree on the sign. They span 0.02 eV, or 4% of their mean size.", "parts_in_r²SCAN_eV": {"initial_state": 0.57, "screening": 0.0}, "alignment_and_images_included_in_r²SCAN_eV": 0.39, "reference_sites_in_r²SCAN": [{"neighbours": "5 N at 2.16 to 2.92 Å", "Bader_charge_e": 1.96}]}, {"line": "N 1s", "atom": "N3", "which": "the N whose bonds the defect changes most, or one of several such, which is on or near a site of its own, 1.8 Å from the nearest part of the defect", "neighbours_in_r²SCAN": "1 Ge at 1.84 Å, 2 Al at 1.88 to 1.90 Å and 1 Y at 2.19 Å", "Bader_charge_in_r²SCAN_e": -2.04, "against": "the line of N in the perfect crystal", "shift_eV": {"r²SCAN": 0.67, "HSE06": 0.7, "PBEsol": 0.68}, "agreement_between_methods": "The three methods agree on the sign. They span 0.03 eV, or 4% of their mean size.", "parts_in_r²SCAN_eV": {"initial_state": 0.88, "screening": -0.21}, "alignment_and_images_included_in_r²SCAN_eV": 0.43, "reference_sites_in_r²SCAN": [{"neighbours": "4 Al at 1.89 to 1.90 Å", "Bader_charge_e": -2.41}]}], "structure_in_r²SCAN": {"shape": "One Ge lies on a 4-fold site of Al, with 4 N at 1.84 to 1.89 Å. One Y lies on a 4-fold site of Al, with 5 N at 2.14 to 2.90 Å. Those two atoms are 3.20 Å apart.", "largest_force_eV_per_Å": 0.01, "nearest_and_most_shifted_atoms": {"columns": "atom, x, y and z (Å from the defect's middle), Bader charge (e), and initial-state shift (eV; Al 2p, Ge 2p, N 1s and Y 3d) from its own site in the perfect crystal, or for one of the defect's own atoms from its reference", "rows": ["Ge1 -1.602 -0.006 0.041 +2.03 -0.07", "Y2 1.602 0.006 -0.040 +1.97 +0.57", "N3 -0.234 -1.020 -0.647 -2.04 +0.88", "N4 -3.128 -0.883 -0.554 -2.14 +1.26", "N5 -1.530 1.784 -0.550 -2.14 +1.50", "N6 -1.538 0.007 1.929 -2.15 +1.44", "N7 3.376 -1.032 -0.648 -2.28 -0.12", "N8 1.575 2.075 -0.637 -2.28 -0.03", "N9 1.572 0.011 2.157 -2.30 +0.17", "N10 1.574 0.009 -2.943 -2.41 +0.88", "Al11 -4.664 0.029 0.058 +2.42 +0.32", "Al12 -3.117 -0.898 2.552 +2.41 +0.56", "Al13 -3.104 -0.887 -2.491 +2.42 +0.53", "Al14 3.199 -0.931 -2.501 +2.41 +0.29", "Al15 1.575 1.883 -2.494 +2.41 +0.35", "Al16 -3.102 -2.712 0.050 +2.42 +0.54", "Al17 -1.534 1.831 2.547 +2.41 +0.59", "Al18 -3.113 2.718 0.047 +2.41 +0.59", "Al19 1.578 0.011 -4.901 +2.41 +0.59"]}, "references": {"Ge_Al(+1)": "One Ge lies on a 4-fold site of Al, with 4 N at 1.87 to 1.88 Å.", "Y_Al(0)": "One Y lies on a 4-fold site of Al, with 5 N at 2.16 to 2.92 Å."}, "primitive_cell_Å": ["3.1071 0.0000 0.0000", "-1.5536 2.6908 0.0000", "0.0000 0.0000 4.9789"], "supercell_matrix": [[-4, 0, 0], [1, -2, 2], [2, 5, 0]], "nearest_image_Å": 12.4}, "run_times": ["r²SCAN relaxation in VASP, with core levels and a triplet's single point, 3 runs (160 atoms): 377 to 731 s each on 16 vCPUs (AMD EPYC, Intel Xeon).", "r²SCAN relaxation of the perfect cell in VASP, with core levels (160 atoms): 212 s on 16 vCPUs (AMD EPYC).", "r²SCAN single point in VASP, and its Bader charges in critic2, 4 runs (160 atoms): 374 to 846 s each on 16 vCPUs (AMD EPYC, Intel Xeon).", "r²SCAN single points without a core hole and with each, in VASP, from a semilocal warm-up, 4 runs (160 atoms): 349 to 779 s each on 16 vCPUs (AMD EPYC, Intel Xeon).", "HSE06 single point without a core hole, in VASP, from a semilocal warm-up, 4 runs (160 atoms): 658 to 840 s each on 16 vCPUs (AMD EPYC).", "HSE06 single point with a core hole, in VASP, from a semilocal warm-up, 6 runs (160 atoms): 332 to 803 s each on 16 vCPUs (AMD EPYC, Intel Xeon).", "PBEsol single points without a core hole and with each, in VASP, from a semilocal warm-up, 4 runs (160 atoms): 110 to 605 s each on 16 vCPUs (AMD EPYC, Intel Xeon).", "PBEsol single point without a core hole, in VASP, from a semilocal warm-up (160 atoms): 184 s on 16 vCPUs (AMD EPYC)."]}